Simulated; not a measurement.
{"formula": "Y2Ga9Sn", "space_group": "P4/mmm", "property": "optical response and colour of a metal", "method": {"name": "r²SCAN", "program": "dft", "known_error": "In our tests on 21 metals, its reflectance near 633 nm missed the measured one by 4 percentage points in the median, but by 19 to 28 in copper, TiN and AuAl₂, and in an earlier test by 38 in VN."}, "notes": ["The spectrum is that of independent particles, without local fields or spin–orbit coupling. The free electrons' damping isn't calculated, but taken as 0.1 eV. The transitions between bands are smeared by 0.1 eV, and their lifetimes, which would smooth peaks and dips, are left out.", "A reflectance is a flat surface's at normal incidence, and the colour is that of its mirror reflection in daylight. They and ε are means over polarisations. The film is free-standing and has that mean ε, and the sunlight is AM1.5G. The sphere is far smaller than the wavelength, and a value for a range is a mean over photon energy.", "The lowest plasmon is taken as the first energy at which ε₁ rises through zero with an ε₂ under 2, or under 5 if that zero is sharp. The strongest peak of energy loss can lie far higher. Over 8 eV ε₁ often grazes zero, so the plasmon can be many eV wide, and another zero could have counted. Its energy hasn't been tested against measurement.", "The remaining notes are on the crystal's structure and ground state.", "r²SCAN puts grey tin, the reference for Sn, about 0.1 eV per atom too far below white tin, the metal (against the real difference in Mehl et al., arXiv:2010.07168). So a metal's formation energy can be about 0.1 eV too high for each Sn atom, as our fit to measured intermetallics also finds, with a wide scatter. That changes its energy above the hull only where elemental Sn is a competing phase."], "values": {"unscreened_plasma_energy_of_free_electrons_eV": 5.9, "least_unscreened_plasma_energy_over_polarisations_eV": 5.7, "polarisation_of_plasmon_and_onset": "none, as they are those of the mean ε", "lowest_plasmon_eV": 13.95, "interband_onset_eV": null, "reflectance_percent": {"450 nm": 79, "550 nm": 81, "633 nm": 81, "650 nm": 81}, "permittivity_at_633_nm": {"ε1": -34, "ε2": 31}, "interband_ε2": {"0.5 eV": 155, "0.75 eV": 117, "1 eV": 75, "1.25 eV": 73, "1.5 eV": 57, "2 eV": 29, "3 eV": 11, "5 eV": 4.0}, "plasmonic_quality_−ε1/ε2_at_633_nm": 1.1, "colour_CIELAB": {"L*": 92, "a*": -1, "b*": 1, "C*": 1}, "sunlight_absorbed_by_an_opaque_piece_percent": 19, "daylight_through_a_10_nm_film_percent": 11, "width_of_hyperbolic_range_eV": 0.0, "absorption_of_a_small_sphere_in_water_um2_per_um3": {"400 to 700 nm": 7.0, "700 to 1350 nm": 1.7}, "mean_interband_ε2_from_800_to_2500_nm": 91}, "structure": {"cell": {"a": 4.257, "c": 13.03}, "sites": [["Y", "2g", 0, 0, 0.3387], ["Ga", "1c", 0.5, 0.5, 0], ["Ga", "2e", 0, 0.5, 0.5], ["Ga", "2h", 0.5, 0.5, 0.3413], ["Ga", "4i", 0, 0.5, 0.1697], ["Sn", "1a", 0, 0, 0]], "relaxed_in": "r²SCAN", "starting_structure": "a calculated one from the Alexandria database"}, "ground_state": {"method": "r²SCAN", "program": "dft", "energy_above_hull_meV_per_atom": 150, "magnetic_order": "none"}, "notes_on_the_results": {"notes": ["The free electrons' plasma energy is 5.90 eV (6.0 across c and 5.7 along c). With the transitions between bands, the lowest plasmon lies at 13.95 eV, where the mean ε₁ rises through zero and ε₂, with the free electrons' part, is 0.13.", "The mean ε₂ of the transitions between bands is already over 1 at 0.3 eV, the lowest energy that is looked at, so no onset is given. A clear window, in which it stays under 1 just above the plasmon, is looked for only where the plasmon lies under 5 eV.", "The absorption of a small sphere of it in water has no strong, clear peak between 0.5 and 5 eV, but rises to 78 μm² per μm³ by 5 eV. The sphere's plasmon needs ε₁ near −3.5 and a small ε₂."]}, "run_times": {"this_property": ["r²SCAN single point with independent-particle optics (12 atoms, 256 k-points, 128-point k-mesh for the optics, 159 bands, k·p interpolation between the k-points): 3.1 min on 4 vCPUs (Intel Xeon)."]}}